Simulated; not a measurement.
{"material": "amorphous Ti₅₅Zr₁₈B₁₆Ir₁₁", "family": "amorphous metals", "design": {"base": "Ti", "second": "Zr", "second_percent": 18, "third": "Ir", "third_percent": 11, "fourth": "B", "fourth_percent": 16}, "nominal_atomic_percent": {"B": 16.0, "Ir": 11.0, "Ti": 55.0, "Zr": 18.0}, "method": "The learned potential PET-MAD-S 1.6 cooled 6 melts of about 100 atoms (starting temperature 4100 to 4500 K) at 110 to 120 K/ps, with its pressure corrected to DFT's, to 45% of their starting temperature, and then to 300 K in a few ps. r²SCAN then relaxed each glass's atoms and volume at 0 K. So fast a quench leaves more disorder than a real glass has, and the composition may really crystallise or unmix. VASP then calculated the cells in r²SCAN at one k-point, without spin. A cell counts as relaxed if no force is over 0.15 eV/Å. A learned potential proposes how the ions follow a strain, and directions in which it slides are pinned. That can leave one cell's modulus a fifth too high. The moduli are Voigt's averages, an upper bound. Neighbours are counted within the mean of their solid-angle shells (but within 0.4 Å of the sum of their covalent radii for a pair of B or P with B, Si, P or Ge), and their means are over the atoms. The mean bond length averages each kind of bond's median. In the list of neighbours alone, the pairs of Zr with any metal are instead counted up to the first minimum in each pair's radial distribution function, pooled over our metallic glasses: 3.94 Å for Ir–Zr, 4.06 Å for Ti–Zr and 4.18 Å for Zr–Zr. Those minima are broad, and cutoffs that were 0.1 Å shorter would lower the count around Zr by 3%. The longest of those pairs needn't touch. The solid-angle shells leave out a large atom's furthest neighbours, so the mean coordination number is under this list's average of 12.7, and the mean bond length is shorter than it would be over this list's pairs. Counts up to those minima weren't in the check against measurements. The formation energy is from the elements' crystals and molecules, whose runs had their own cutoff and k-meshes, with no correction.", "check_against_measurements": {"summary": "Against measurements on amorphous metals, this method's mean error, and its root-mean-square error in a change, were: density 3% high and 9% (31 cases); Young's modulus 9% low and 17% (58 cases, and 2 with no value). Over amorphous materials of all sorts, they were 1% high and 2% for 50 bond lengths, and 1% high and 13% for 53 coordination numbers. No formation energy or thermal conductivity was compared. Magnetisations were compared almost only for alloys rich in Fe, Co and Ni. The spins start parallel, so a dilute alloy can keep a moment here and really be no ferromagnet, as Co₄₅Y₅₅ did, with 0.12 T.", "properties": {"density": {"bar": "missed, with an error in a change of 9%, against a bar of 5.5% and 80% for predicting no change", "least_change_taken_as_resolved": "10%"}, "Young's modulus": {"bar": "missed, with an error in a change of 17% (20% among films), against a bar of 11% and 81% for predicting no change", "least_change_taken_as_resolved": "22%"}}}, "density_g_per_cm3": {"mean": 6.767, "standard_error": 0.011, "cells": 6}, "youngs_modulus_gpa": null, "mean_coordination": {"mean": 11.997, "standard_error": 0.035, "cells": 6}, "mean_bond_length_angstrom": {"mean": 2.829, "standard_error": 0.004, "cells": 6}, "formation_energy_ev_per_atom": {"mean": -0.306, "standard_error": 0.006, "cells": 6}, "reuss_lower_bound_on_youngs_modulus_gpa": null, "neighbours": {"B": {"B": {"number": 0.521, "median_distance_angstrom": 1.741}, "Ir": {"number": 0.635, "median_distance_angstrom": 2.278}, "Ti": {"number": 5.625, "median_distance_angstrom": 2.379}, "Zr": {"number": 1.844, "median_distance_angstrom": 2.54}}, "Ir": {"B": {"number": 0.924, "median_distance_angstrom": 2.278}, "Ir": {"number": 0.455, "median_distance_angstrom": 2.878}, "Ti": {"number": 7.242, "median_distance_angstrom": 2.751}, "Zr": {"number": 3.0, "median_distance_angstrom": 2.943}}, "Ti": {"B": {"number": 1.636, "median_distance_angstrom": 2.379}, "Ir": {"number": 1.448, "median_distance_angstrom": 2.751}, "Ti": {"number": 6.915, "median_distance_angstrom": 2.932}, "Zr": {"number": 3.055, "median_distance_angstrom": 3.132}}, "Zr": {"B": {"number": 1.639, "median_distance_angstrom": 2.54}, "Ir": {"number": 1.833, "median_distance_angstrom": 2.943}, "Ti": {"number": 9.333, "median_distance_angstrom": 3.132}, "Zr": {"number": 2.944, "median_distance_angstrom": 3.267}}}, "notes_on_the_results": {"why_null": "Values of youngs_modulus_gpa and reuss_lower_bound_on_youngs_modulus_gpa that aren't known to be sound are left out.", "remarks": ["Cell 5 gave no elastic constants. The learned potential, which proposes the ions' moves, kept sliding into other minima."]}, "run_times": ["melt and quench on the learned potential PET-MAD-S 1.6 (with VASP's single points, to correct its pressure), 6 runs (98 to 102 atoms): 6,505 to 11,005 s each on 4 vCPUs (AMD EPYC).", "r²SCAN relaxation in VASP, 6 runs (98 to 102 atoms): 1,705 to 3,300 s each on 16 vCPUs (AMD EPYC, Intel Xeon).", "r²SCAN elastic constants in VASP, 5 runs (98 to 102 atoms): 1,911 to 4,795 s each on 16 vCPUs (AMD EPYC, Intel Xeon).", "r²SCAN elastic constants in VASP, with no result: 546 s on 16 vCPUs (Intel Xeon)."]}